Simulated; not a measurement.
{"formula": "Cu2MnCr3O8", "space_group": "R-3m", "property": "relaxed structure and formation energy", "method": {"name": "r²SCAN+U (U = 1.7 eV on Mn and 1 eV on Cr)", "program": "dft", "known_error": "On oxides and halides with a U in our tests, it missed measured formation enthalpies by 0.03 eV per atom and volumes by 1% on average. Its competing phases and elements may have used any of our builds. Put on one zero, their energies agreed within 0.13 meV per atom in nine of ten, but about one magnetic run in fifty ended in another state."}, "notes": ["A learned potential took the relaxation's first steps, and DFT finished it. No distortion of lower symmetry was looked for, except any that an order of spins or orbitals brings, so the crystal may be unstable against one.", "The hull is built from a list of measured and predicted phases of these elements, in the same method. Most of those were relaxed by a learned potential and then loosely by DFT, which in a few left the potential's cell as it was.", "The energies of the metals with a U, and of O₂, F₂ and Cl₂, each have a shift that is fitted to measured formation enthalpies.", "A label such as O1 counts that element's sites, in the structure's order.", "The formation energy is relative to fcc Cu, Mn's fitted energy, Cr's fitted energy and O₂'s fitted energy.", "Our list of phases has no other structure of this formula, so none was compared.", "r²SCAN binds monovalent Cu in oxides too weakly against divalent Cu and the metal, by about 0.1 eV for each Cu atom in our test against measurement. So it makes Cu₂O unstable against CuO and Cu, though the real one is stable.", "r²SCAN+U can choose the wrong magnetic order, or give one to a crystal that really has none."], "caution": "Some of these results are doubtful; see the notes after them.", "structure": {"cell": {"a": 5.924, "c": 14.184}, "sites": [["Cu", "6c", 0, 0, 0.3746], ["Mn", "3a", 0, 0, 0], ["Cr", "9d", 0.5, 0, 0.5], ["O", "6c", 0, 0, 0.2373], ["O", "18h", 0.1475, 0.8525, 0.0854]], "relaxed_in": "r²SCAN+U (U = 1.7 eV on Mn and 1 eV on Cr)", "before_relaxation": {"source": "a guess, made by putting other elements into another crystal's structure, and relaxing or resizing it with learned potentials", "space_group": "R-3m", "cell": {"a": 5.891, "c": 14.249}, "sites": [["Cu", "6c", 0, 0, 0.3757], ["Mn", "3a", 0, 0, 0], ["Cr", "9d", 0.5, 0, 0.5], ["O", "6c", 0, 0, 0.2365], ["O", "18h", 0.1477, 0.8523, 0.0856]]}}, "values": {"formation_energy_eV_per_atom": -1.867, "energy_above_hull_meV_per_atom": 12, "band_gap_eV": 0.0, "states_at_fermi_level_per_eV_per_atom": 0.22, "unenhanced_sommerfeld_coefficient_mJ_per_K2_per_mol_of_atoms": 0.52, "density_g_per_cm3": 5.38, "volume_Å3_per_atom": 10.27, "magnetic_order": "ferrimagnetic", "kind_of_order_is_decided_in_this_method": true, "net_moment_μB_per_formula_unit": 11.0, "dimensions_of_bonding": 3, "is_polar": false, "nearest_neighbours_Å": {"Mn–O": 1.94, "Cu–O": 1.95, "Cr–O": 1.98}, "neighbours": {"Cu": "4 O (1 at 1.95 and 3 at 2.01 Å) [CuO₄ tetrahedron]", "Mn": "6 O at 1.94 Å [MnO₆ octahedron, angles 85 to 95°]", "Cr": "6 O (2 at 1.98 and 4 at 1.99 Å) [CrO₆ octahedron, angles 82 to 98°]", "O1": "1 Cu at 1.95 Å and 3 Cr at 1.98 Å", "O2": "1 Mn at 1.94 Å, 2 Cr at 1.99 Å and 1 Cu at 2.01 Å"}, "shortest_distances_of_other_pairs_Å": {"Mn–Cr": 2.92, "Cr–Cr": 2.96, "Cu–Cr": 3.41, "Cu–Mn": 3.47, "Cu–Cu": 3.56}, "lowest_mixture_of_other_formulas": [{"formula": "Cr2O3", "space_group": "R-3c", "share_of_atoms": 0.476, "formation_energy_eV_per_atom": -2.375, "structure_is_from": "the Materials Project"}, {"formula": "CuO", "space_group": "C2/c", "share_of_atoms": 0.286, "formation_energy_eV_per_atom": -0.845, "structure_is_from": "the Materials Project"}, {"formula": "Mn3CrO6", "space_group": "Ia-3", "share_of_atoms": 0.238, "formation_energy_eV_per_atom": -2.129, "structure_is_from": "our own calculations"}], "energy_above_that_mixture_meV_per_atom": 12}, "notes_on_the_results": {"notes": ["The states at the Fermi level are averaged over about 0.1 eV. Its bands overlap so little that this average may be what gives it most of them, so they and the Sommerfeld coefficient are only rough.", "Through its 4 O, Cu shares corners with 3 Mn and 9 Cr. Through its 6 O, Mn shares edges with 6 Cr, and corners with 6 Cu. Through its 6 O, Cr shares edges with 2 Mn and 4 Cr, and corners with 6 Cu.", "The relaxed crystal is itself among the listed phases, one built by analogy with a form of Li₂MnCr₃O₈.", "Occupations of the d shells' natural orbitals, out of 1 for each spin, with U = 1 eV on Cr and 1.7 eV on Mn: Mn, majority 1.00 × 3, 0.58 × 2 and minority 0.27 × 2, 0.11, 0.10 × 2; Cr, majority 0.98, 0.97, 0.96, 0.33, 0.32 and minority 0.24 × 2, 0.10, 0.09, 0.08.", "The electrons with a U may settle in several states, and this is the lowest that a search found in this cell.", "Any gap is under 0.05 eV, as the valence and conduction bands touch or nearly do.", "The crystal comes out as a metal with its U, which suits insulators: a U favours moments, and an order of charges or orbitals that would open a gap can be missed."]}, "run_times": {"relaxation_and_ground_state": ["The learned potential PET-OMat, first guess at the structure, which DFT may not use (14 atoms): 16 s on 4 vCPUs (AMD EPYC).", "r²SCAN+U single point (14 atoms, 4×4×4 k-mesh, spin-polarised): 29 s on 4 vCPUs (AMD EPYC).", "r²SCAN+U single point (28 atoms, 108 k-points, spin-polarised, light settings): 32 s on 16 vCPUs (AMD EPYC).", "r²SCAN+U search for the lowest filling of the orbitals, 2 runs (14 atoms, 16 k-points, spin-polarised, light settings): 9 to 10 s each on 4 vCPUs (AMD EPYC).", "r²SCAN+U single point, 16 runs (14 atoms): from 10 s (50 k-points, spin-polarised, light settings) to 24 s (4×4×4 k-mesh, spin-polarised) on 4 vCPUs (AMD EPYC), summing to 4.4 min.", "r²SCAN+U single point, 7 runs (spin-polarised): from 10 s (14 atoms, 6×6×6 k-mesh, light settings) to 26 s (14 atoms, 600 k-points) on 16 vCPUs (AMD EPYC), summing to 2.1 min.", "r²SCAN+U relaxation, 2 runs (14 atoms, 7×7×7 k-mesh, spin-polarised): 20 s (6 steps) and 55 s (8 steps) on 16 vCPUs (AMD EPYC).", "r²SCAN+U single point with band energies, 5 runs (14 atoms, 676 k-points, spin-polarised): from 9 s (bands at 3 k-points) to 55 s (bands at 582 k-points) on 16 vCPUs (AMD EPYC), summing to 2.0 min.", "Together these used 1.9 vCPU-hours."]}}